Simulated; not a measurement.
{"formula": "Tl2PbMgO6", "space_group": "R3", "property": "relaxed structure and formation energy", "method": {"name": "r²SCAN", "program": "dft", "known_error": "On oxides and halides in our tests, it missed measured formation enthalpies by 0.07 eV per atom and volumes by 1% on average. Its competing phases and elements may have used any of our builds. Put on one zero, their energies agreed within 0.13 meV per atom in nine of ten, but about one magnetic run in fifty ended in another state."}, "notes": ["A learned potential took the relaxation's first steps, and DFT finished it. No distortion of lower symmetry was looked for, except any that an order of spins or orbitals brings, so the crystal may be unstable against one.", "The values with spin–orbit coupling rest on a further run, with no atom moved. All the others leave it out. In our tests on four compounds of Pb, formation energies lay 0.12 eV per atom below measured enthalpies on average without the coupling, and 0.03 below with it.", "The hull is built from a list of measured and predicted phases of these elements, in the same method. Most of those were relaxed by a learned potential and then loosely by DFT, which in a few left the potential's cell as it was.", "Without spin–orbit coupling, which lowers free atoms of Tl, Pb, Bi and Po, the cohesive energy is too high.", "A label such as Tl1 counts that element's sites, in the structure's order.", "The formation energy is relative to hcp Tl, fcc Pb, hcp Mg and O₂ molecules.", "Our list of phases has no other structure of this formula, so none was compared."], "caution": "Some of these results are doubtful; see the notes after them.", "structure": {"cell": {"a": 5.595, "c": 14.542}, "sites": [["Tl", "3a", 0, 0, 0], ["Tl", "3a", 0, 0, 0.4967], ["Pb", "3a", 0, 0, 0.2202], ["Mg", "3a", 0, 0, 0.7195], ["O", "9b", 0.0499, 0.3524, 0.786], ["O", "9b", 0.0558, 0.6909, 0.2884]], "relaxed_in": "r²SCAN", "before_relaxation": {"source": "a calculated one from the Alexandria database", "space_group": "R3", "cell": {"a": 5.667, "c": 14.823}, "sites": [["Tl", "3a", 0, 0, 0], ["Tl", "3a", 0, 0, 0.4967], ["Pb", "3a", 0, 0, 0.2185], ["Mg", "3a", 0, 0, 0.718], ["O", "9b", 0.0493, 0.3521, 0.7841], ["O", "9b", 0.0559, 0.6901, 0.2866]]}}, "values": {"formation_energy_eV_per_atom": -1.265, "energy_above_hull_meV_per_atom": 22, "cohesive_energy_eV_per_atom": 3.84, "band_gap_eV": 0.5, "gap_is_direct": false, "least_direct_gap_eV": 0.53, "density_g_per_cm3": 9.3, "volume_Å3_per_atom": 13.14, "magnetic_order": "none", "formation_energy_with_spin_orbit_eV_per_atom": -1.223, "band_gap_with_spin_orbit_eV": 0.47, "least_direct_gap_with_spin_orbit_eV": 0.49, "dimensions_of_bonding": 3, "is_polar": true, "nearest_neighbours_Å": {"Mg–O": 2.09, "Pb–O": 2.15, "Tl–O": 2.19}, "neighbours": {"Tl1": "6 O (3 at 2.19 and 3 at 2.41 Å)", "Tl2": "6 O (3 at 2.19 and 3 at 2.44 Å)", "Pb": "6 O (3 at 2.15 and 3 at 2.23 Å) [PbO₆ octahedron, angles 81 to 100°]", "Mg": "6 O (3 at 2.09 and 3 at 2.16 Å) [MgO₆ octahedron, angles 81 to 100°]", "O1": "1 Mg at 2.09 Å, 2 Tl at 2.19 and 2.41 Å and 1 Pb at 2.23 Å", "O2": "1 Pb at 2.15 Å, 1 Mg at 2.16 Å and 2 Tl at 2.19 and 2.44 Å"}, "shortest_distances_of_other_pairs_Å": {"Tl–Pb": 3.2, "Tl–Mg": 3.24}, "lowest_mixture_of_other_formulas": [{"formula": "Tl2O3", "space_group": "Ia-3", "share_of_atoms": 0.5, "formation_energy_eV_per_atom": -0.783, "structure_is_from": "the Materials Project"}, {"formula": "PbMgO3", "space_group": "R3c", "share_of_atoms": 0.5, "formation_energy_eV_per_atom": -1.792, "structure_is_from": "Alexandria"}], "energy_above_that_mixture_meV_per_atom": 22}, "notes_on_the_results": {"notes": ["With a gap as narrow as this crystal's, r²SCAN can put the wrong valley lowest, as it does in Ge.", "Through its 6 O, Tl1 shares a face with 1 Pb, edges with 3 Mg, and corners with 6 Tl (Tl–O–Tl 121 to 123°) and 3 Pb. Through its 6 O, Tl2 shares a face with 1 Mg, edges with 3 Pb, and corners with 6 Tl (Tl–O–Tl 121 to 123°) and 3 Mg. Through its 6 O, Pb shares a face with 1 Tl, edges with 3 Tl, and corners with 3 Tl and 6 Mg. Through its 6 O, Mg shares a face with 1 Tl, edges with 3 Tl, and corners with 3 Tl and 6 Pb.", "No moments survive from a start with parallel spins.", "The band gap is indirect, from a point near k = (0, 0, 0.5) to Γ. At their nearest, the two edges' k-points lie 0.22 Å⁻¹ apart. The least direct gap lies at Γ. Here k is in the reciprocal axes of the conventional cell.", "Spin–orbit coupling changes the gap by at most a third, and on average narrows the direct gaps by under a third of the least one, so the bands are taken not to be inverted by it.", "In r²SCAN, a gap as narrow as this crystal's is often half the real one, or less."]}, "run_times": {"relaxation_and_ground_state": ["The learned potential PET-MAD, first guess at the structure, which DFT may not use (10 atoms): 13 s on 4 vCPUs (Intel Xeon).", "r²SCAN single point, 3 runs (10 atoms): from 10 s (98 k-points) to 17 s (7×7×7 k-mesh) on 4 vCPUs (Intel Xeon), summing to 38 s.", "r²SCAN relaxation (10 atoms, 162 k-points, 5 steps): 8 s on 16 vCPUs (Intel Xeon).", "r²SCAN single point with band energies (10 atoms, 6×6×6 k-mesh, bands at 173 k-points): 14 s on 16 vCPUs (Intel Xeon).", "r²SCAN single point with band energies (10 atoms, 6×6×6 k-mesh, bands at 10 k-points): 13 s on 4 vCPUs (Intel Xeon).", "r²SCAN+SOC single point with band energies, 2 runs (10 atoms, 98 k-points): 5 s (bands at 8 k-points) and 5 s (with a search for the band edges over many further k-points) on 16 vCPUs (Intel Xeon).", "Together these used 13 vCPU-minutes."]}}